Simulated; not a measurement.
{"formula": "CsAgSrBr4", "space_group": "P2_1/m", "property": "Bader charges", "method": {"name": "r²SCAN+rVV10, with Bader's analysis of the density", "program": "our DFT code", "known_error": "In our tests on over 100 crystals, our DFT code's and VASP's mean charges of an element differed by 0.01 e in the median, and by about 0.3 e at most, in perchlorates, where our DFT code's match a calculation with all the electrons."}, "notes": ["A Bader charge is not an oxidation state: in a salt it's usually smaller, and in an alloy it also counts how the atoms share the space.", "Our own script averages the atoms' charges, and gives any maximum of the density on a bond between two like atoms of a non-metal or metalloid to those atoms.", "The remaining notes are on the crystal's structure and ground state.", "r²SCAN+rVV10 puts Cu's and Ag's filled d levels too high, so such a compound's gap is typically 1 to 2 eV too narrow, and can close."], "structure": {"cell": {"a": 7.099, "b": 7.381, "c": 9.803, "beta": 110.86}, "sites": [["Cs", "2e", 0.2164, 0.25, 0.0497], ["Ag", "2e", 0.7704, 0.25, 0.6833], ["Sr", "2e", 0.2313, 0.25, 0.5563], ["Br", "2e", 0.5364, 0.25, 0.4053], ["Br", "2e", 0.581, 0.25, 0.8663], ["Br", "4f", 0.0403, 0.5155, 0.7106]], "relaxed_in": "r²SCAN+rVV10", "starting_structure": "a calculated one from the Alexandria database"}, "values": {"mean_charges_e": {"Cs": 0.86, "Ag": 0.39, "Sr": 1.61, "Br": -0.71}, "mean_basin_volumes_Å3": {"Cs": 39.3, "Ag": 22.3, "Sr": 20.0, "Br": 39.3}}, "ground_state": {"method": "r²SCAN+rVV10", "program": "our DFT code", "energy_above_hull_meV_per_atom": 45, "magnetic_order": "none"}, "run_times": {"this_property": ["Our DFT code, r²SCAN+rVV10 single point with Bader charges (14 atoms, 90 k-points): 8 s on 16 vCPUs (AMD EPYC)."]}}